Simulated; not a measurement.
{"formula": "LaRhAl3", "space_group": "I4mm", "property": "plasma frequency and Fermi velocity", "method": {"name": "r²SCAN", "program": "The DFT code and BoltzTraP2 26.3.1", "known_error": "In our tests on 28 metals, its plasma frequencies missed the measured ones by 13% in the median and were mostly too high, most of all in the magnets Fe and FeSn, at 1.7 and 2.6 times the measured."}, "notes": ["BoltzTraP2 interpolated the bands from 180 irreducible k-points. The sums over the Fermi surface are at 300 K, without spin–orbit coupling. The plasma frequency is Drude's, unscreened. All electrons are taken to have one mean free path λ, which isn't calculated. Correlations that make electrons heavier are left out."], "values": {"plasma_frequency_eV": 4.61, "rms_fermi_velocity_1e5_m_per_s": 5.23, "resistivity_times_mean_free_path_1e-16_ohm_m2": 12.7, "lowest_plasma_frequency_eV": 3.66, "highest_plasma_frequency_eV": 5.02, "resistivity_times_mean_free_path_along_best_axis_1e-16_ohm_m2": 10.6, "resistivity_times_mean_free_path_along_worst_axis_1e-16_ohm_m2": 20.9}, "structure": {"cell": {"a": 4.319, "c": 10.809}, "sites": [["La", "2a", 0, 0, 0], ["Rh", "2a", 0, 0, 0.364], ["Al", "2a", 0, 0, 0.5918], ["Al", "4b", 0, 0.5, 0.2497]], "relaxed_in": "r²SCAN", "starting_structure": "a calculated one from the Open Quantum Materials Database"}, "ground_state": {"method": "r²SCAN", "program": "dft", "energy_above_hull_meV_per_atom": 73, "magnetic_order": "none"}, "notes_on_the_results": {"notes": ["The plasma frequency is 5.02 eV in the ab plane and 3.66 along c, with a root mean square of 4.61. On their own k-mesh, these sums have 0.60 states per eV and atom at the Fermi level.", "The resistivity times λ is 10.6 × 10⁻¹⁶ Ω m² in the ab plane and 20.9 along c, with a harmonic mean of 12.7."]}, "run_times": {"this_property": ["r²SCAN single point with band energies, 3 runs (5 atoms, 512 k-points): from 12 s (bands at 89 k-points) to 25 s (bands at 320 k-points) on 4 vCPUs (AMD EPYC), summing to 57 s.", "BoltzTraP2, band interpolation and Boltzmann transport, 2 runs (5 atoms, 4 bands): 6 s (89 irreducible k-points) and 6 s (180 irreducible k-points) on 4 vCPUs (Intel Xeon).", "Together these used 4.6 vCPU-minutes."]}}